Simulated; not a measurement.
{"material": "amorphous Ga₄₀Sn₃₆Zn₂₄ oxide", "family": "amorphous oxide semiconductors", "design": {"base": "Ga", "second": "Zn", "second_percent": 24, "third": "Sn", "third_percent": 36, "fourth": null, "fourth_percent": 0}, "nominal_atomic_percent": {"Ga": 15.62, "O": 60.94, "Sn": 14.06, "Zn": 9.38}, "method": "One cell of this glass, which learned potentials quenched from the melt and DFT then relaxed. One cell's values scatter about the glass's. Springs kept the hot anions from pairing. So fast a quench leaves more disorder than a real glass has, and the composition may really crystallise or unmix. VASP then calculated the cells in r²SCAN+rVV10 at one k-point, without spin. A cell counts as relaxed if no force is over 0.15 eV/Å. A learned potential proposes how the ions follow a strain or a field, and directions in which it slides are pinned. That can leave one cell's modulus a fifth too high. The moduli are Voigt's averages, an upper bound. Neighbours are counted within 1.32 times the cation's usual distance to its three nearest anions, and their means are over the cations. The mean bond length averages each kind of bond's median. The formation energy is from the elements' crystals and molecules, whose runs had their own cutoff and k-meshes, with no correction. The electrons' responses are plain r²SCAN's. ε∞ is from our DFT code, by perturbation theory on a 3×3×3 mesh, with the cells as VASP had relaxed them. The ions' part of κ is VASP's, with Born charges from a finite field at one k-point. The spectrum is VASP's, of independent electrons on a 3×3×3 mesh, with the empty bands raised by HSE06's shift. Tauc's line is fitted where α is 30,000 to 200,000 per cm, and no gap is given where it ends well below the cells' lowest transitions. The index is at 633 nm, from our DFT code's ε∞, with that spectrum's dispersion.", "check_against_measurements": {"summary": "Against measurements on dense films and bulk glasses of oxides and oxynitrides, this method's mean error, and its root-mean-square error in a change, were: density 1% low and 5% (45 cases); Young's modulus 18% low and 21% (29 cases); index 1% high and 3% (34 cases); dielectric constant κ 3% low and 37% (76 cases); Tauc gap 13% low and 23% (31 cases, and 1 with no value). Over amorphous materials of all sorts, they were 1% high and 2% for 50 bond lengths, and 1% high and 13% for 53 coordination numbers. No formation energy or thermal conductivity was compared. Those cases had ε∞ from VASP's finite field at one k-point, so the index and κ with our DFT code's ε∞ haven't been compared with measurements.", "properties": {"density": {"bar": "met", "least_change_taken_as_resolved": "12%"}, "Young's modulus": {"bar": "missed, with an error in a change of 21% (23% among films), against a bar of 11% and 64% for predicting no change", "least_change_taken_as_resolved": "26%"}, "refractive index": {"bar": "missed, with an error in a change of 4.1% among films, against a bar of 3.5% and 19% for predicting no change", "least_change_taken_as_resolved": "7%"}, "dielectric constant κ": {"bar": "missed, with an error in a change of 37% (45% among films), against a bar of 15% and 90% for predicting no change", "least_change_taken_as_resolved": "57%"}, "mean bond length": {"bar": "missed, with an error in a change of 2.7% among films, against a bar of 2% and 22% for predicting no change", "least_change_taken_as_resolved": "4%"}, "mean coordination number": {"bar": "missed, with an error in a change of 13% (15% among films), against a bar of 10% and 69% for predicting no change", "least_change_taken_as_resolved": "17%"}}}, "atoms_in_the_cell": {"Ga": 16, "O": 61, "Sn": 14, "Zn": 9}, "density_g_per_cm3": 5.976, "youngs_modulus_gpa": 107.699, "mean_coordination": 5.128, "mean_bond_length_angstrom": 1.992, "formation_energy_ev_per_atom": -1.814, "static_dielectric_constant": 13.994, "refractive_index": 2.069, "bulk_modulus_gpa": 109.347, "shear_modulus_gpa": 40.311, "electronic_dielectric_constant": 4.092, "hse06_gap_between_levels_at_gamma_ev": 2.537, "failures": [], "structure_from_the_learned_potential": {"cubic_cell_side_angstrom": 10.668, "positions_angstrom": {"Ga": [[0.27, 7.74, 1.551], [4.768, 9.131, 10.151], [1.821, 10.421, 9.188], [6.687, 4.289, 3.965], [1.052, 2.845, 3.739], [1.042, 0.077, 1.745], [3.871, 1.908, 7.642], [9.099, 9.484, 3.478], [3.976, 3.337, 2.13], [1.853, 0.785, 5.949], [3.532, 8.149, 2.224], [7.114, 4.219, 1.06], [10.248, 4.347, 8.497], [1.992, 5.474, 2.483], [4.781, 6.044, 0.604], [6.039, 9.382, 4.365]], "O": [[3.453, 2.006, 5.857], [9.348, 5.934, 9.081], [2.035, 4.585, 4.196], [8.78, 9.009, 5.282], [8.312, 5.716, 5.056], [1.011, 7.342, 10.567], [0.134, 6.883, 4.88], [0.807, 9.768, 6.245], [1.138, 6.966, 7.847], [10.525, 2.511, 9.35], [3.579, 2.745, 9.423], [1.29, 4.579, 9.349], [3.132, 9.22, 9.444], [8.485, 0.96, 0.638], [6.135, 8.102, 5.741], [4.962, 3.383, 3.7], [7.195, 2.942, 2.52], [5.42, 5.36, 5.112], [10.602, 9.527, 0.969], [8.78, 8.253, 7.68], [8.934, 1.091, 6.274], [0.041, 9.733, 8.82], [2.659, 7.31, 5.491], [5.131, 3.424, 7.229], [3.639, 6.186, 2.127], [6.304, 10.659, 5.921], [6.092, 8.562, 8.852], [0.243, 5.741, 2.007], [4.333, 1.663, 1.45], [8.688, 8.128, 10.356], [2.816, 9.993, 1.959], [2.236, 0.909, 7.799], [5.685, 0.385, 3.507], [4.844, 7.962, 0.877], [7.593, 5.463, 2.617], [8.854, 3.622, 0.577], [4.075, 6.038, 9.575], [4.525, 8.493, 3.72], [0.363, 1.817, 2.158], [6.988, 6.069, 7.524], [1.756, 7.714, 2.768], [0.662, 2.003, 5.301], [6.631, 2.879, 10.034], [9.362, 7.673, 2.623], [5.219, 4.294, 1.068], [0.266, 9.906, 3.5], [6.769, 6.147, 0.242], [8.208, 0.22, 8.696], [2.731, 2.196, 3.278], [7.248, 9.01, 2.868], [8.437, 0.643, 3.32], [1.699, 0.899, 0.016], [2.771, 10.299, 4.767], [2.963, 4.847, 6.819], [5.092, 0.758, 8.477], [10.62, 4.49, 6.672], [5.844, 10.519, 0.187], [8.55, 3.443, 8.051], [9.933, 3.683, 3.645], [2.369, 3.937, 1.296], [7.474, 3.225, 5.307]], "Sn": [[9.071, 2.296, 2.228], [1.355, 5.845, 6.149], [7.889, 7.29, 6.077], [9.581, 5.756, 3.52], [10.4, 7.667, 9.08], [6.526, 10.216, 7.803], [9.647, 10.082, 6.928], [1.425, 8.661, 4.612], [3.989, 3.904, 5.369], [5.124, 1.672, 10.344], [8.525, 2.232, 9.66], [3.757, 0.533, 3.24], [7.492, 6.945, 9.226], [1.627, 2.891, 10.355]], "Zn": [[7.418, 1.313, 4.952], [2.217, 6.333, 9.426], [6.874, 0.11, 1.888], [7.492, 7.351, 1.814], [4.533, 7.06, 5.099], [7.004, 4.085, 7.035], [9.168, 10.026, 10.42], [9.629, 2.912, 5.946], [4.233, 4.635, 8.394]]}}, "structure_relaxed_by_dft": {"cubic_cell_side_angstrom": 10.646, "positions_angstrom": {"Ga": [[0.266, 7.723, 1.54], [4.766, 9.109, 10.137], [1.813, 10.382, 9.174], [6.678, 4.291, 3.95], [1.042, 2.851, 3.728], [1.047, 0.074, 1.738], [3.866, 1.888, 7.621], [9.087, 9.475, 3.468], [3.954, 3.332, 2.125], [1.844, 0.784, 5.931], [3.547, 8.122, 2.232], [7.1, 4.217, 1.038], [10.233, 4.338, 8.483], [1.977, 5.483, 2.484], [4.776, 6.025, 0.598], [6.034, 9.372, 4.366]], "O": [[3.448, 1.998, 5.828], [9.324, 5.92, 9.069], [2.015, 4.587, 4.201], [8.759, 8.993, 5.277], [8.294, 5.698, 5.047], [1.02, 7.333, 10.535], [0.12, 6.874, 4.871], [0.798, 9.742, 6.231], [1.121, 6.955, 7.817], [10.514, 2.477, 9.323], [3.566, 2.74, 9.405], [1.298, 4.575, 9.334], [3.122, 9.162, 9.429], [8.463, 0.963, 0.637], [6.127, 8.115, 5.787], [4.95, 3.391, 3.692], [7.176, 2.933, 2.497], [5.432, 5.362, 5.115], [10.561, 9.51, 0.966], [8.755, 8.232, 7.674], [8.908, 1.092, 6.272], [0.032, 9.713, 8.805], [2.654, 7.293, 5.485], [5.126, 3.404, 7.215], [3.646, 6.162, 2.126], [6.263, 0.023, 5.904], [6.088, 8.533, 8.846], [0.223, 5.725, 1.98], [4.317, 1.652, 1.444], [8.649, 8.097, 10.364], [2.826, 9.955, 1.951], [2.226, 0.896, 7.784], [5.685, 0.405, 3.498], [4.879, 7.942, 0.893], [7.57, 5.465, 2.608], [8.854, 3.621, 0.559], [4.09, 6.048, 9.539], [4.526, 8.469, 3.737], [0.368, 1.827, 2.133], [6.973, 6.049, 7.504], [1.753, 7.68, 2.764], [0.643, 2.0, 5.29], [6.623, 2.87, 9.999], [9.341, 7.667, 2.627], [5.194, 4.261, 1.038], [0.284, 9.897, 3.488], [6.76, 6.103, 0.23], [8.169, 0.214, 8.677], [2.719, 2.191, 3.27], [7.231, 8.998, 2.864], [8.437, 0.653, 3.316], [1.721, 0.889, 0.023], [2.771, 10.271, 4.754], [2.959, 4.831, 6.815], [5.076, 0.729, 8.464], [10.601, 4.482, 6.653], [5.836, 10.501, 0.2], [8.535, 3.44, 8.031], [9.904, 3.687, 3.633], [2.343, 3.933, 1.303], [7.469, 3.222, 5.293]], "Sn": [[9.055, 2.301, 2.211], [1.354, 5.825, 6.123], [7.877, 7.268, 6.068], [9.55, 5.753, 3.503], [10.374, 7.652, 9.064], [6.501, 10.168, 7.765], [9.622, 10.063, 6.924], [1.426, 8.64, 4.607], [4.002, 3.898, 5.373], [5.116, 1.671, 10.323], [8.512, 2.221, 9.628], [3.757, 0.533, 3.23], [7.473, 6.918, 9.205], [1.617, 2.884, 10.344]], "Zn": [[7.399, 1.322, 4.932], [2.235, 6.346, 9.382], [6.867, 0.133, 1.887], [7.482, 7.36, 1.775], [4.533, 7.055, 5.137], [6.991, 4.081, 7.02], [9.11, 9.995, 10.404], [9.591, 2.919, 5.927], [4.195, 4.598, 8.4]]}}, "run_times": ["r²SCAN response to a field in our DFT code, 4 runs (95 to 102 atoms): 28 to 33 s each on one H100."]}